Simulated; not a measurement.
{"formula": "CsScCl3", "space_group": "P6_3/mmc", "property": "orbital make-up of the electronic states", "method": {"name": "r²SCAN+rVV10, with Löwdin's projections of the states", "program": "our DFT code", "known_error": "In our tests on 61 crystals, our DFT code and VASP agreed within 0.05 eV on a centre and 1 point on a share nine times in ten, but another choice of orbitals often changes a share by 10 to 60% of itself, and typically moves a centre by 0.1 eV, or by 0.3 for an early metal's d and 0.7 for a metal's p."}, "notes": ["Our DFT code projects the states on free atoms' orbitals, made orthogonal by Löwdin's method, and our own script averages over energy, so counts and shares are approximate.", "A shell's centre is the mean energy of the middle 80% of its filled states, over all its element's atoms, and its marks are the means around their 10% and 90% points. Its count includes its share of the bonds, so a formally empty shell has one too.", "Energies are from the Fermi level, and states are counted down to −17 eV. A shell may have gaps between its marks, so its centre is a mean and needn't be a level. Weight in a distant band can pull a mark far out, and the centre too.", "Densities of states are of both spins, and are converged to about 5%, except beside narrow peaks and in dips. Those at the Fermi level are averaged over about 0.1 eV, so beside a steep edge they take in its tail.", "The empty d shell of Cs isn't projected on, though those of Ca, Sr and Ba are. So the other atoms' figures take in part of that weight, and can read up to about a fifth higher than they would beside one of those three.", "The rest of the states lies in shells that aren't named, such as most elements' outer s, or in no orbital, as between the atoms. Most metals' empty p shells aren't projected on, so their neighbours' counts and shares take in part of that weight.", "The d shell of Sc is wide enough to take in part of the neighbours' states, so its weight in the filled states and at the Fermi level can be too high.", "These states are calculated without spin–orbit coupling, which would split Cs 5p.", "The remaining notes are on the crystal's structure and ground state.", "Without a U, r²SCAN+rVV10 can turn an insulating oxide or halide with moments into a metal.", "r²SCAN+rVV10 can give a metal moments that are too large, or that the real one lacks, and can choose the wrong order."], "values": {"filled_shells": {"Cs 5p": {"electrons_per_atom": 6.0, "centre_eV": -11.11, "lower_mark_eV": -11.2, "upper_mark_eV": -10.8}, "Sc 3d": {"electrons_per_atom": 1.7, "centre_eV": -3.71, "lower_mark_eV": -7.3, "upper_mark_eV": -0.3}, "Cl 3p": {"electrons_per_atom": 5.6, "centre_eV": -6.61, "lower_mark_eV": -7.6, "upper_mark_eV": -5.7}}, "states_at_the_fermi_level_per_eV_per_atom": 0.34, "mean_states_per_eV_per_atom_in_ranges_from_the_fermi_level": {"−1.5 to 0 eV": 0.13, "−0.3 to 0 eV": 0.16, "0 to 0.3 eV": 0.72, "0 to 1.5 eV": 0.6}, "shares_at_the_fermi_level_percent": {"Sc 3d": 81, "Cl 3p": 8, "the rest": 11}, "states_at_the_fermi_level_per_eV_per_atom_of_its_element": {"Sc 3d": 1.37, "Cl 3p": 0.047}}, "structure": {"cell": {"a": 7.368, "c": 5.904}, "sites": [["Cs", "2c", "1/3", "2/3", 0.25], ["Sc", "2a", 0, 0, 0], ["Cl", "6h", 0.8345, 0.669, 0.25]], "relaxed_in": "r²SCAN+rVV10", "starting_structure": "a measured one from the Crystallography Open Database"}, "ground_state": {"method": "r²SCAN+rVV10", "program": "our DFT code", "energy_above_hull_meV_per_atom": 4, "magnetic_order": "ferromagnetic", "kind_of_order_is_decided_in_this_method": false}, "notes_on_the_results": {"notes": ["Within 1.5 eV of the Fermi level the density of states, per eV and atom and averaged over about 0.1 eV, is highest (1.01) at +0.30 eV. It stays above half of that from +0.08 to +1.08 eV. Within 1.5 eV of the Fermi level it is lowest (0.087) at −0.35 eV."]}, "run_times": {"this_property": ["Our DFT code, r²SCAN+rVV10 single point with density of states, 2 runs (10 atoms, 11×11×11 k-mesh for the density of states, spin-polarised): 34 s (6×6×6 k-mesh) and 42 s (9×9×9 k-mesh) on 16 vCPUs (AMD EPYC)."]}}